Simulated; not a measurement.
{"material": "amorphous AlErO₃ on monolayer MoTe₂", "family": "amorphous insulators on monolayer channels", "design": {"channel": "MoTe2", "host": "Al", "guest": "Er", "share": 0.5, "nitrogen": 0}, "what": "one periodic stack of amorphous AlErO₃ and monolayer MoTe₂, with two interfaces", "formula": "Al30Er30Mo12H8O94Te24", "method": "A stack is periodic, with one perfect trigonal prismatic sheet of 12 formula units between the two faces of a film of the insulator. The film was melted and quenched alone by the learned potential PET-MAD, with every mass set to 25 u, and four hydrogens on each face, which extra anions balance (two H₂O in an oxide). Restraints kept it within 21 Å, the anions apart, and each hydrogen on an anion near its face. That potential, with D3's dispersion, laid the sheet on the film and set the stack's height. Then r²SCAN+rVV10 relaxed its atoms for up to about eight steps at Γ, and r²SCAN at one other k-point lined up the sheet and the film's middle by the potentials at their atoms. The insulator's edges are medians over 6 cells of the glass alone, which PET-MAD quenched and r²SCAN relaxed. They are from PBE0 with 1/ε∞ of exact exchange, in one snapshot of PET-MAD's zero-point and 300 K vibrations. The sheet is cut from the 2H crystal, as r²SCAN+rVV10 relaxes that. Its edges are the free sheet's in HSE06, each moved as spin–orbit coupling moves r²SCAN's. The code is our DFT code, but for the crystal, the spin–orbit shifts and the glass's ε∞, which are VASP's.", "check_against_measurements": {"summary": "This method failed its check, against 20 barriers for holes by photoemission on MoS₂ and WS₂ of one or more layers. A change of insulator was 1.31 eV off (root mean square), where 0.5 was allowed and predicting no change gives 1.28. The values were 1.0 eV off, and the worst, one each of TiO₂ and ZnO, 2.5 eV. Three changes of channel on silica were 0.95 eV off, against 0.57. Six conduction edges by internal photoemission were from 0.4 eV too low to 1.4 eV too high. These figures are from before hydrogen was tethered to the anions in the melt. The channel's gap, which the barrier for electrons subtracts, is unchecked, as are the density, the permittivity and the bonds.", "properties": {}}, "known_limit": "Where our DFT code holds a lanthanide's 4f shell in the core, it uses pslibrary's PAW files with an added f projector. That projector was set by agreement with VASP, so a repeat in VASP isn't wholly independent.", "caveats": ["The barriers rest on the dipoles of the film's faces, which the potential and the assumed amount of hydrogen set, and the standard errors leave that out. The potential feels no long-range field, and nothing keeps a film unpolarised. So a stack's barriers are for the film's middle, between faces whose own can differ by 2 eV. An insulator that is grown on a sheet may meet it quite differently, and its screening of the sheet's gap isn't included.", "A stack has a gap if r²SCAN gives it over 0.3 eV at its one k-point. The others are averaged in, and the mean is unsound if they are the majority.", "The learned potential treated Er as Y. DFT has Er with its 4f shell in the core, so the edges leave out any 4f levels.", "By our own rule, a cell is partly crystallised if its cations' strongest Bragg peak is over half a perfect crystal's. Glassy ones have 0.15 to 0.4 of it, and some lie between.", "The hybrid's gaps of these glasses can miss those of real films by about 2 eV either way. Silica's is 9.9 eV against a measured 8.9 (Afanas'ev and Stesmans, 2000).", "The quick quench leaves defects in some films, such as molecules of water, or silicon with under four anions."], "this_stack": {"electron_barrier_ev": 3.006, "hole_barrier_ev": 2.003, "r2scan_gap_at_one_k_point_ev": 1.493}, "mean_of_all_stacks": {"electron_barrier_ev": 2.323, "hole_barrier_ev": 2.687, "percent_with_a_gap": 100.0}, "partly_crystallised": false, "strongest_bragg_peak_of_the_cations": 0.216, "closest_pair_across_without_hydrogen": {"atoms": "Te–O", "angstrom": 3.09}, "hydrogens_on_no_anion": 0, "quench_ps": 14.1, "structure_from_learned_potential": {"lattice_angstrom": [[12.271, 0.0, 0.0], [-6.135, 10.627, 0.0], [0.0, 0.0, 24.769]], "sites_fractional": [["Mo", 0.1694, 0.6692, 0.0583], ["Te", 0.8339, 0.3344, 0.9878], ["Te", 0.8363, 0.3342, 0.133], ["Mo", 0.3346, 0.0034, 0.0605], ["Te", 0.0006, 0.6672, 0.986], ["Te", 0.0058, 0.6718, 0.1312], ["Mo", 0.1684, 0.1703, 0.0606], ["Te", 0.8352, 0.8362, 0.9857], ["Te", 0.8379, 0.8385, 0.1307], ["Mo", 0.3357, 0.5048, 0.0584], ["Te", 0.0036, 0.1701, 0.9869], ["Te", 0.9999, 0.1676, 0.1326], ["Mo", 0.5017, 0.8364, 0.0581], ["Te", 0.1675, 0.5016, 0.9854], ["Te", 0.1691, 0.5031, 0.1315], ["Mo", 0.5035, 0.3378, 0.0621], ["Te", 0.1689, 0.0055, 0.9874], ["Te", 0.1654, 0.0008, 0.1319], ["Mo", 0.671, 0.6724, 0.06], ["Te", 0.3372, 0.3361, 0.9881], ["Te", 0.335, 0.3392, 0.132], ["Mo", 0.8356, 0.0029, 0.0581], ["Te", 0.5039, 0.6699, 0.986], ["Te", 0.5027, 0.6706, 0.1307], ["Mo", 0.6677, 0.1689, 0.0607], ["Te", 0.3347, 0.8378, 0.9864], ["Te", 0.3349, 0.8348, 0.1313], ["Mo", 0.8381, 0.5025, 0.0615], ["Te", 0.5017, 0.1718, 0.989], ["Te", 0.501, 0.1691, 0.1339], ["Mo", 0.0019, 0.8358, 0.0581], ["Te", 0.6724, 0.5037, 0.9908], ["Te", 0.6721, 0.5072, 0.1343], ["Mo", 0.0023, 0.3355, 0.0595], ["Te", 0.6683, 0.0044, 0.9862], ["Te", 0.6682, 0.9997, 0.1314], ["O", 0.4827, 0.0272, 0.8693], ["O", 0.8961, 0.257, 0.7106], ["O", 0.4327, 0.0208, 0.6918], ["Er", 0.0657, 0.2854, 0.3669], ["O", 0.1749, 0.9732, 0.6824], ["Al", 0.3947, 0.366, 0.7107], ["O", 0.289, 0.5415, 0.6398], ["Er", 0.6968, 0.4158, 0.4677], ["Er", 0.6275, 0.379, 0.3077], ["O", 0.0291, 0.0045, 0.8108], ["Al", 0.669, 0.9777, 0.7602], ["O", 0.3281, 0.1975, 0.7307], ["O", 0.0231, 0.6988, 0.8196], ["Er", 0.8061, 0.3202, 0.771], ["O", 0.0083, 0.103, 0.3204], ["O", 0.8459, 0.0558, 0.6211], ["Al", 0.0096, 0.1308, 0.6186], ["O", 0.1179, 0.5818, 0.3043], ["Al", 0.7563, 0.1194, 0.3961], ["Er", 0.3634, 0.9782, 0.3211], ["Al", 0.9026, 0.9828, 0.3613], ["O", 0.3827, 0.7078, 0.4246], ["Al", 0.6102, 0.6279, 0.3715], ["Al", 0.7039, 0.7158, 0.5071], ["Al", 0.8875, 0.8793, 0.7886], ["Er", 0.1524, 0.7022, 0.5983], ["O", 0.927, 0.8186, 0.7312], ["O", 0.841, 0.3728, 0.5101], ["O", 0.5759, 0.2087, 0.4704], ["Er", 0.1254, 0.4446, 0.7131], ["O", 0.41, 0.6042, 0.8212], ["O", 0.7047, 0.7174, 0.4267], ["Al", 0.7984, 0.1491, 0.6608], ["O", 0.093, 0.8161, 0.4479], ["Er", 0.8873, 0.006, 0.4852], ["O", 0.2194, 0.1761, 0.2389], ["O", 0.8696, 0.4285, 0.8541], ["Al", 0.2326, 0.1388, 0.6706], ["O", 0.8258, 0.2614, 0.6058], ["O", 0.2553, 0.7252, 0.8343], ["O", 0.6273, 0.3383, 0.5733], ["Er", 0.5663, 0.7882, 0.2605], ["O", 0.0824, 0.3019, 0.6263], ["Al", 0.1952, 0.0547, 0.559], ["O", 0.311, 0.1319, 0.6088], ["O", 0.7622, 0.4925, 0.7732], ["O", 0.5526, 0.728, 0.3455], ["O", 0.7629, 0.9052, 0.7638], ["Al", 0.5094, 0.07, 0.4349], ["Al", 0.0127, 0.9169, 0.6782], ["O", 0.6621, 0.0165, 0.6904], ["O", 0.6231, 0.2722, 0.7214], ["O", 0.6988, 0.0217, 0.2694], ["O", 0.5265, 0.4404, 0.7619], ["Er", 0.6026, 0.6927, 0.7827], ["Er", 0.6958, 0.8265, 0.6392], ["O", 0.7839, 0.7344, 0.8235], ["O", 0.1719, 0.8597, 0.2757], ["O", 0.0629, 0.0832, 0.6732], ["O", 0.6775, 0.1111, 0.793], ["O", 0.5023, 0.4829, 0.3975], ["Er", 0.8289, 0.4625, 0.5962], ["Er", 0.9061, 0.4683, 0.3637], ["O", 0.4685, 0.1778, 0.2857], ["Al", 0.9418, 0.3175, 0.4738], ["O", 0.0477, 0.3442, 0.5277], ["O", 0.5268, 0.8436, 0.7839], ["O", 0.3983, 0.3525, 0.3049], ["O", 0.3345, 0.4081, 0.5535], ["Er", 0.8525, 0.2382, 0.2654], ["Er", 0.9038, 0.7508, 0.4064], ["O", 0.0012, 0.4998, 0.7532], ["O", 0.2703, 0.9161, 0.7664], ["O", 0.7801, 0.9874, 0.3955], ["O", 0.6443, 0.6843, 0.5788], ["O", 0.8749, 0.812, 0.5093], ["Al", 0.3589, 0.3849, 0.3705], ["Al", 0.4874, 0.9418, 0.6446], ["Al", 0.2567, 0.8901, 0.6919], ["O", 0.8927, 0.5792, 0.4449], ["O", 0.7841, 0.5207, 0.6708], ["O", 0.5268, 0.3983, 0.6644], ["O", 0.2363, 0.0688, 0.33], ["O", 0.1082, 0.7404, 0.6807], ["O", 0.7063, 0.3857, 0.3822], ["O", 0.2446, 0.2602, 0.4087], ["Al", 0.6501, 0.4332, 0.7167], ["O", 0.2855, 0.3027, 0.6542], ["O", 0.2153, 0.9444, 0.8667], ["O", 0.4485, 0.2024, 0.829], ["O", 0.3574, 0.0119, 0.4096], ["Al", 0.2944, 0.4442, 0.8064], ["O", 0.7969, 0.3771, 0.2811], ["Er", 0.5383, 0.4777, 0.5787], ["Er", 0.2575, 0.4014, 0.2561], ["O", 0.2601, 0.4432, 0.346], ["Er", 0.5044, 0.1999, 0.6392], ["O", 0.2481, 0.1271, 0.4969], ["Al", 0.7981, 0.7278, 0.278], ["O", 0.858, 0.2321, 0.3511], ["O", 0.4924, 0.9458, 0.4763], ["O", 0.5945, 0.0506, 0.3805], ["Al", 0.3711, 0.7185, 0.7938], ["Er", 0.1957, 0.0445, 0.4195], ["O", 0.0687, 0.1034, 0.5577], ["Al", 0.9918, 0.3557, 0.5902], ["O", 0.3109, 0.6647, 0.7287], ["Al", 0.4749, 0.3549, 0.8235], ["O", 0.9842, 0.964, 0.4173], ["O", 0.9477, 0.6542, 0.5567], ["O", 0.5567, 0.6707, 0.6977], ["O", 0.7927, 0.1584, 0.4662], ["Al", 0.4127, 0.6684, 0.6762], ["O", 0.0244, 0.4975, 0.6196], ["O", 0.904, 0.8446, 0.6249], ["Al", 0.9546, 0.8033, 0.5664], ["O", 0.8818, 0.8505, 0.3259], ["O", 0.5916, 0.4713, 0.8664], ["O", 0.1444, 0.4257, 0.8075], ["O", 0.5057, 0.8082, 0.6377], ["O", 0.6536, 0.5474, 0.5064], ["Er", 0.676, 0.1728, 0.5342], ["O", 0.3197, 0.3259, 0.8353], ["Er", 0.1907, 0.2749, 0.4952], ["Er", 0.2243, 0.1081, 0.81], ["O", 0.0585, 0.3449, 0.2709], ["Er", 0.0771, 0.9862, 0.2717], ["O", 0.5634, 0.0732, 0.6017], ["Al", 0.0192, 0.6718, 0.4888], ["O", 0.7046, 0.7527, 0.2342], ["Er", 0.9441, 0.6417, 0.7273], ["O", 0.013, 0.1992, 0.4485], ["O", 0.013, 0.4125, 0.4163], ["Al", 0.1188, 0.7277, 0.3175], ["Al", 0.2537, 0.3969, 0.6134], ["Er", 0.4895, 0.0901, 0.7722], ["Al", 0.1857, 0.819, 0.8205], ["O", 0.4148, 0.8448, 0.2788], ["Er", 0.8125, 0.5754, 0.8503], ["O", 0.6997, 0.5984, 0.3207], ["Al", 0.335, 0.1957, 0.2855], ["Er", 0.3266, 0.6495, 0.3418], ["O", 0.9321, 0.7725, 0.2354], ["O", 0.2457, 0.7785, 0.3626], ["Er", 0.0671, 0.5356, 0.8372], ["O", 0.1562, 0.674, 0.5097], ["O", 0.9674, 0.6689, 0.3411], ["O", 0.3196, 0.85, 0.6317], ["O", 0.6903, 0.86, 0.5022], ["O", 0.3776, 0.6018, 0.2573], ["Er", 0.5801, 0.8428, 0.4314], ["O", 0.3022, 0.4279, 0.7369], ["Er", 0.2887, 0.8087, 0.4513], ["O", 0.1192, 0.8923, 0.5657], ["H", 0.3531, 0.8072, 0.2503], ["H", 0.9929, 0.747, 0.2433], ["H", 0.0914, 0.5113, 0.2792], ["H", 0.651, 0.0279, 0.2994], ["H", 0.4902, 0.111, 0.8717], ["H", 0.568, 0.0417, 0.8677], ["H", 0.5628, 0.4719, 0.9025], ["H", 0.2917, 0.9676, 0.8864]]}, "structure_after_r2scan": {"lattice_angstrom": [[12.271, 0.0, 0.0], [-6.135, 10.627, 0.0], [0.0, 0.0, 24.769]], "sites_fractional": [["Mo", 0.2231, 0.724, 0.0593], ["Te", 0.8902, 0.3901, 0.9872], ["Te", 0.8901, 0.3881, 0.1338], ["Mo", 0.3907, 0.0571, 0.0597], ["Te", 0.0554, 0.7212, 0.9864], ["Te", 0.0591, 0.725, 0.1324], ["Mo", 0.2228, 0.225, 0.0607], ["Te", 0.889, 0.8907, 0.9856], ["Te", 0.8913, 0.8944, 0.1328], ["Mo", 0.3902, 0.5579, 0.0598], ["Te", 0.0587, 0.2249, 0.9862], ["Te", 0.0558, 0.2229, 0.1331], ["Mo", 0.5545, 0.8907, 0.059], ["Te", 0.222, 0.5558, 0.987], ["Te", 0.2216, 0.5558, 0.1321], ["Mo", 0.5555, 0.3903, 0.0611], ["Te", 0.2227, 0.0588, 0.9878], ["Te", 0.2209, 0.054, 0.1315], ["Mo", 0.7244, 0.729, 0.0607], ["Te", 0.3896, 0.3905, 0.9879], ["Te", 0.3889, 0.3918, 0.1335], ["Mo", 0.8926, 0.0584, 0.0584], ["Te", 0.5567, 0.7246, 0.9867], ["Te", 0.5547, 0.7256, 0.1318], ["Mo", 0.723, 0.2263, 0.0598], ["Te", 0.3881, 0.8899, 0.9865], ["Te", 0.3892, 0.8903, 0.1324], ["Mo", 0.8933, 0.5562, 0.0613], ["Te", 0.556, 0.2254, 0.9873], ["Te", 0.5561, 0.2237, 0.1334], ["Mo", 0.0532, 0.8877, 0.0588], ["Te", 0.7272, 0.5602, 0.9906], ["Te", 0.725, 0.5601, 0.1331], ["Mo", 0.0547, 0.3878, 0.0599], ["Te", 0.7231, 0.059, 0.9869], ["Te", 0.7252, 0.0586, 0.1309], ["O", 0.481, 0.0207, 0.8664], ["O", 0.8729, 0.2388, 0.7098], ["O", 0.4197, 0.013, 0.6897], ["Er", 0.0518, 0.273, 0.3685], ["O", 0.1611, 0.961, 0.6827], ["Al", 0.3836, 0.3527, 0.7099], ["O", 0.2812, 0.528, 0.6396], ["Er", 0.689, 0.4037, 0.4683], ["Er", 0.6161, 0.3662, 0.3099], ["O", 0.0214, 0.9878, 0.8087], ["Al", 0.6577, 0.9684, 0.7594], ["O", 0.3168, 0.1842, 0.73], ["O", 0.0099, 0.6865, 0.8157], ["Er", 0.7939, 0.3087, 0.7681], ["O", 0.9924, 0.0894, 0.3226], ["O", 0.8294, 0.0424, 0.6199], ["Al", 0.9941, 0.119, 0.6187], ["O", 0.109, 0.5701, 0.3054], ["Al", 0.7435, 0.103, 0.3991], ["Er", 0.3428, 0.9635, 0.3225], ["Al", 0.8899, 0.9679, 0.3639], ["O", 0.3684, 0.6963, 0.4239], ["Al", 0.5999, 0.6164, 0.3718], ["Al", 0.6902, 0.6987, 0.5054], ["Al", 0.8762, 0.8653, 0.7879], ["Er", 0.1387, 0.6963, 0.5977], ["O", 0.9118, 0.8021, 0.7301], ["O", 0.8289, 0.3611, 0.5093], ["O", 0.566, 0.1967, 0.47], ["Er", 0.1286, 0.4455, 0.7125], ["O", 0.4033, 0.595, 0.8194], ["O", 0.7007, 0.7011, 0.4259], ["Al", 0.7789, 0.1348, 0.6589], ["O", 0.0812, 0.8055, 0.4477], ["Er", 0.869, 0.9888, 0.4845], ["O", 0.2032, 0.1682, 0.2433], ["O", 0.8599, 0.4191, 0.8499], ["Al", 0.2196, 0.1255, 0.6702], ["O", 0.8154, 0.2537, 0.6049], ["O", 0.2411, 0.7121, 0.8319], ["O", 0.6184, 0.3251, 0.5729], ["Er", 0.5559, 0.7777, 0.2651], ["O", 0.0707, 0.2912, 0.6274], ["Al", 0.1819, 0.0423, 0.5592], ["O", 0.2998, 0.1183, 0.6085], ["O", 0.7527, 0.4804, 0.7702], ["O", 0.5429, 0.7196, 0.3482], ["O", 0.7524, 0.8966, 0.7658], ["Al", 0.4943, 0.055, 0.4365], ["Al", 0.9985, 0.9031, 0.6779], ["O", 0.6434, 0.0014, 0.6896], ["O", 0.6106, 0.2596, 0.7197], ["O", 0.6845, 0.0095, 0.2715], ["O", 0.516, 0.4259, 0.7612], ["Er", 0.5938, 0.6904, 0.7811], ["Er", 0.6808, 0.8099, 0.635], ["O", 0.7687, 0.7187, 0.8215], ["O", 0.1581, 0.8493, 0.2782], ["O", 0.0486, 0.0694, 0.6722], ["O", 0.6639, 0.1022, 0.7911], ["O", 0.4875, 0.4753, 0.3989], ["Er", 0.8198, 0.4517, 0.5954], ["Er", 0.892, 0.4557, 0.3652], ["O", 0.4532, 0.1677, 0.2908], ["Al", 0.9291, 0.3008, 0.4744], ["O", 0.0358, 0.3299, 0.5283], ["O", 0.5155, 0.8329, 0.783], ["O", 0.3813, 0.3432, 0.3075], ["O", 0.3206, 0.3893, 0.5525], ["Er", 0.8387, 0.2232, 0.2696], ["Er", 0.8948, 0.7388, 0.4068], ["O", 0.9907, 0.4882, 0.7493], ["O", 0.2618, 0.9076, 0.7657], ["O", 0.7678, 0.9713, 0.399], ["O", 0.6281, 0.665, 0.5777], ["O", 0.8614, 0.7998, 0.5092], ["Al", 0.3433, 0.3766, 0.3733], ["Al", 0.4779, 0.9311, 0.6443], ["Al", 0.2446, 0.8793, 0.6913], ["O", 0.8821, 0.5669, 0.4447], ["O", 0.7736, 0.5084, 0.6687], ["O", 0.5154, 0.3861, 0.6627], ["O", 0.2192, 0.0557, 0.3323], ["O", 0.0938, 0.7297, 0.6795], ["O", 0.695, 0.3765, 0.3835], ["O", 0.2271, 0.2489, 0.4099], ["Al", 0.639, 0.4217, 0.7148], ["O", 0.2733, 0.2889, 0.6539], ["O", 0.2046, 0.9328, 0.8658], ["O", 0.4338, 0.1866, 0.8268], ["O", 0.3427, 0.9981, 0.4097], ["Al", 0.2866, 0.434, 0.8057], ["O", 0.7813, 0.3595, 0.2843], ["Er", 0.5249, 0.4605, 0.5765], ["Er", 0.245, 0.3921, 0.2605], ["O", 0.244, 0.4342, 0.3477], ["Er", 0.4929, 0.1886, 0.6387], ["O", 0.2319, 0.1127, 0.4965], ["Al", 0.7893, 0.7187, 0.2788], ["O", 0.8433, 0.215, 0.3533], ["O", 0.4714, 0.9278, 0.4772], ["O", 0.5814, 0.0297, 0.3845], ["Al", 0.3599, 0.7067, 0.7931], ["Er", 0.1798, 0.0275, 0.421], ["O", 0.0556, 0.092, 0.5579], ["Al", 0.9828, 0.347, 0.5908], ["O", 0.3011, 0.6519, 0.7273], ["Al", 0.4645, 0.341, 0.823], ["O", 0.9721, 0.9508, 0.4198], ["O", 0.9341, 0.6421, 0.5564], ["O", 0.5506, 0.6666, 0.6969], ["O", 0.777, 0.1413, 0.4694], ["Al", 0.4045, 0.6593, 0.6741], ["O", 0.0156, 0.4918, 0.617], ["O", 0.8882, 0.8315, 0.6245], ["Al", 0.9403, 0.791, 0.5663], ["O", 0.875, 0.8371, 0.3286], ["O", 0.5879, 0.4459, 0.8674], ["O", 0.1393, 0.4227, 0.8048], ["O", 0.4959, 0.7967, 0.6343], ["O", 0.6403, 0.5298, 0.5059], ["Er", 0.6663, 0.1688, 0.5352], ["O", 0.3097, 0.3137, 0.8343], ["Er", 0.1732, 0.2575, 0.4957], ["Er", 0.2157, 0.0947, 0.808], ["O", 0.0435, 0.3314, 0.2747], ["Er", 0.0631, 0.9795, 0.275], ["O", 0.5555, 0.0653, 0.602], ["Al", 0.0077, 0.6605, 0.4889], ["O", 0.7008, 0.756, 0.2375], ["Er", 0.9311, 0.6281, 0.7254], ["O", 0.9954, 0.1843, 0.4489], ["O", 0.9965, 0.3965, 0.4162], ["Al", 0.1041, 0.7129, 0.318], ["Al", 0.2422, 0.3825, 0.6127], ["Er", 0.4792, 0.0826, 0.7692], ["Al", 0.1729, 0.8079, 0.8187], ["O", 0.4053, 0.8359, 0.2826], ["Er", 0.7991, 0.5613, 0.8459], ["O", 0.6842, 0.5837, 0.3186], ["Al", 0.3198, 0.1862, 0.2894], ["Er", 0.3144, 0.6405, 0.3421], ["O", 0.9245, 0.768, 0.2358], ["O", 0.2317, 0.7664, 0.3631], ["Er", 0.0534, 0.5257, 0.8309], ["O", 0.146, 0.6664, 0.5099], ["O", 0.9522, 0.652, 0.3416], ["O", 0.3083, 0.8339, 0.6332], ["O", 0.6732, 0.841, 0.5006], ["O", 0.3699, 0.5921, 0.2602], ["Er", 0.5625, 0.8336, 0.4323], ["O", 0.294, 0.4175, 0.7361], ["Er", 0.2748, 0.7948, 0.4505], ["O", 0.1055, 0.8792, 0.5668], ["H", 0.3483, 0.7998, 0.2523], ["H", 0.9891, 0.7474, 0.2436], ["H", 0.0775, 0.4943, 0.2828], ["H", 0.6325, 0.0147, 0.2999], ["H", 0.4845, 0.1026, 0.8689], ["H", 0.5668, 0.0406, 0.8577], ["H", 0.5634, 0.4416, 0.9046], ["H", 0.286, 0.9585, 0.8816]]}, "definitions": "The barrier for holes is the channel's valence edge less the insulator's, and that for electrons is the insulator's conduction edge less the channel's. By our own rule, the glass's valence edge passes over one filled level for every 20 anions, which in oxides usually puts it 0.2 to 0.7 eV under the highest, and with nitrogen can put it further. Its conduction edge passes over up to as many empty levels that are spread over fewer than ten atoms.", "run_times": ["r²SCAN and HSE06 on the channel in our DFT code, 2 runs (3 to 12 atoms): 17 to 235 s each on 16 vCPUs (AMD EPYC, Intel Xeon).", "melt, quench and vibrations of the glass with PET-MAD, 6 runs (110 atoms): 2,322 to 3,211 s each on 4 vCPUs (AMD EPYC).", "r²SCAN relaxation of the glass in our DFT code, 6 runs (110 atoms): 105 to 1,560 s each on 16 vCPUs (AMD EPYC, Intel Xeon).", "levels of the glass in our DFT code, once with HSE06 and twice with dielectric-dependent PBE0, 6 runs (110 atoms): 203 to 401 s each on 16 vCPUs (AMD EPYC, Intel Xeon).", "melt and quench of the film with PET-MAD, 16 runs (162 atoms): 2,057 to 3,717 s each on 4 vCPUs (AMD EPYC).", "relaxation of the sheet on the film with PET-MAD and D3, 16 runs (198 atoms): 492 to 860 s each on 4 vCPUs (AMD EPYC, Intel Xeon).", "r²SCAN+rVV10 relaxation of the stack in our DFT code, 15 runs (198 atoms): 114 to 372 s each on 16 vCPUs (AMD EPYC, Intel Xeon).", "r²SCAN+rVV10 relaxation of the stack in our DFT code, with no result as it stopped with an error, 2 runs: 229 to 234 s each on 16 vCPUs (AMD EPYC)."]}